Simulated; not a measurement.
{"formula": "Sr8Bi5Cl", "space_group": "I-4", "property": "electric field gradients and quadrupole couplings", "method": {"name": "r²SCAN+rVV10", "program": "dft", "known_error": "In our tests on 74 crystals, 83 quadrupole couplings of various elements lay typically 10% from the measured ones, and within 25% four times in five, though small ones can be far off."}, "notes": ["The gradients are for atoms at rest. Vzz is the tensor's principal value of largest size. A coupling is the size of eQVzz/h, for the isotope's tabulated quadrupole moment Q (Stone, IAEA, INDC(NDS)-0833, 2021, and for Bi arXiv:2503.19488). A site's number counts its element's sites in the structure's order. The gradients are calculated with harder PAW data than usual, which can change the gradients at elements other than Bi by about a tenth.", "Spin–orbit coupling is left out, which can move the gradients at and beside Bi. In our tests it moved some heavy elements' by next to nothing, and Bi's in Bi₂Se₃ by over half.", "The remaining notes are on the crystal's structure and ground state.", "The ground state's two gaps alone don't show whether spin–orbit coupling has inverted the bands.", "Without spin–orbit coupling, the gap in r²SCAN+rVV10 of a compound of Pb, Bi or Po can be far wider than the real one, as it is in PbTe and Bi₂Te₃.", "With spin–orbit coupling a gap in r²SCAN+rVV10 is usually too narrow, unless the bands are inverted, so it needn't be nearer the real one than the gap without."], "caution": "Some of these results are doubtful; see the notes after them.", "values": {"sites": {"Sr1": {"Vzz_1e21_V_per_m2": 5.84, "asymmetry": 0.42, "isotope": "87Sr", "quadrupole_coupling_size_MHz": 43.1, "highest_NQR_line_MHz": 7.07}, "Sr2": {"Vzz_1e21_V_per_m2": 4.94, "asymmetry": 0.18, "isotope": "87Sr", "quadrupole_coupling_size_MHz": 36.4, "highest_NQR_line_MHz": 6.06}, "Bi1": {"Vzz_1e21_V_per_m2": 15.9, "asymmetry": 0.0, "Vzz_axis": "along c", "isotope": "209Bi", "quadrupole_coupling_size_MHz": 162, "highest_NQR_line_MHz": 27.1}, "Bi2": {"Vzz_1e21_V_per_m2": 15.0, "asymmetry": 0.97, "isotope": "209Bi", "quadrupole_coupling_size_MHz": 153, "highest_NQR_line_MHz": 23.5}, "Cl": {"Vzz_1e21_V_per_m2": -0.96, "asymmetry": 0.0, "isotope": "35Cl", "quadrupole_coupling_size_MHz": 1.9, "highest_NQR_line_MHz": 0.951}}}, "structure": {"cell": {"a": 9.995, "c": 10.17}, "sites": [["Sr", "8g", 0.0674, 0.1803, 0.2976], ["Sr", "8g", 0.0776, 0.3161, 0.9292], ["Bi", "2a", 0, 0, 0], ["Bi", "8g", 0.1299, 0.2498, 0.6152], ["Cl", "2c", 0, 0.5, 0.25]], "relaxed_in": "r²SCAN+rVV10", "starting_structure": "a calculated one from the Alexandria database"}, "ground_state": {"method": "r²SCAN+rVV10", "program": "dft", "energy_above_hull_meV_per_atom": 43, "magnetic_order": "none"}, "notes_on_the_results": {"notes": ["By Löwdin's projections, Bi1's p orbital along the axis of Vzz holds 1.30 electrons, and the two across it 1.34 each on average; Bi2's p orbital along the axis of Vzz holds 1.31 electrons, and the two across it 1.35 each on average. These counts move charge from anions to cations, so they compare only between sites with like neighbours, and to about 0.03 electron. In our tests an imbalance of under 0.2 electron followed the gradient poorly.", "Where the asymmetry is near 1, Vzz's sign and axis say little."]}, "run_times": {"this_property": ["r²SCAN+rVV10 single point with electric field gradients (14 atoms, 72 k-points, 800 eV cutoff): 2.2 min on 4 vCPUs (Intel Xeon).", "r²SCAN+rVV10 single point (14 atoms, 72 k-points): 67 s on 4 vCPUs (Intel Xeon).", "Together these used 13 vCPU-minutes."]}}